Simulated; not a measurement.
{"formula": "Mn2SnCl6", "space_group": "P-31m", "property": "relaxed structure and formation energy", "method": {"name": "r²SCAN+U+rVV10 (U = 1.7 eV on Mn)", "program": "dft", "known_error": "On oxides and halides with a U in our tests, it missed measured formation enthalpies by 0.03 eV per atom and volumes by 2% on average. Its competing phases and elements may have used any of our builds. Put on one zero, their energies agreed within 0.13 meV per atom in nine of ten, but about one magnetic run in fifty ended in another state."}, "notes": ["A learned potential took the relaxation's first steps, and DFT finished it. No distortion of lower symmetry was looked for, except any that an order of spins or orbitals brings, so the crystal may be unstable against one.", "The values with spin–orbit coupling rest on a further run, with no atom moved and the spins started along c. All the others leave it out.", "The hull is built from a list of measured and predicted phases of these elements, in the same method. Most of those were relaxed by a learned potential and then loosely by DFT, which in a few left the potential's cell as it was.", "The energies of the metals with a U, and of O₂, F₂ and Cl₂, each have a shift that is fitted to measured formation enthalpies.", "The formation energy is relative to Mn's fitted energy, grey Sn and Cl₂'s fitted energy.", "Our list of phases has no other structure of this formula, so none was compared.", "Its gap is called direct or indirect in the zone of the magnetic cell, which is twice as large as the crystal's primitive cell and folds its bands.", "In our tests on five chlorides and bromides, the gap in r²SCAN with a U was up to 1.5 eV too narrow.", "With spin–orbit coupling a gap in r²SCAN+U+rVV10 is usually too narrow, so it needn't be nearer the real one than the gap without.", "r²SCAN+U+rVV10 can choose the wrong magnetic order, or give one to a crystal that really has none."], "values": {"formation_energy_eV_per_atom": -1.45, "energy_above_hull_meV_per_atom": 22, "band_gap_eV": 3.48, "gap_is_direct": true, "least_direct_gap_eV": 3.48, "density_g_per_cm3": 3.28, "volume_Å3_per_atom": 24.84, "magnetic_order": "antiferromagnetic", "kind_of_order_is_decided_in_this_method": true, "net_moment_μB_per_formula_unit": 0.0, "formation_energy_with_spin_orbit_eV_per_atom": -1.445, "band_gap_with_spin_orbit_eV": 3.3, "dimensions_of_bonding": 3, "is_polar": false, "nearest_neighbours_Å": {"Mn–Cl": 2.53, "Sn–Cl": 2.84}, "neighbours": {"Mn": "6 Cl at 2.53 Å [MnCl₆ octahedron, angles 84 to 94°]", "Sn": "6 Cl at 2.84 Å [SnCl₆ octahedron]", "Cl": "2 Mn at 2.53 Å (96° apart) and 1 Sn at 2.84 Å"}, "shortest_distances_of_other_pairs_Å": {"Mn–Mn": 3.76}, "lowest_mixture_of_other_formulas": [{"formula": "MnCl2", "space_group": "R-3m", "share_of_atoms": 0.667, "formation_energy_eV_per_atom": -1.635, "structure_is_from": "the Materials Project"}, {"formula": "SnCl2", "space_group": "Pnma", "share_of_atoms": 0.333, "formation_energy_eV_per_atom": -1.144, "structure_is_from": "the Materials Project"}], "energy_above_that_mixture_meV_per_atom": 22}, "structure": {"cell": {"a": 6.511, "c": 6.088}, "sites": [["Mn", "2c", "1/3", "2/3", 0], ["Sn", "1b", 0, 0, 0.5], ["Cl", "6k", 0.3598, 0, 0.2351]], "relaxed_in": "r²SCAN+U+rVV10 (U = 1.7 eV on Mn)", "before_relaxation": {"source": "a calculated one from the Alexandria database", "space_group": "P-31m", "cell": {"a": 6.541, "c": 6.211}, "sites": [["Mn", "2c", "1/3", "2/3", 0], ["Sn", "1b", 0, 0, 0.5], ["Cl", "6k", 0.359, 0, 0.2296]]}}, "notes_on_the_results": {"notes": ["Through its 6 Cl, Mn shares edges with 3 Mn, and corners with 6 Sn. Through its 6 Cl, Sn shares corners with 12 Mn.", "The relaxed crystal is itself among the listed phases, one from Alexandria.", "Occupations of the d shells' natural orbitals, out of 1 for each spin, with U = 1.7 eV on Mn: Mn, majority 1.00 × 3, 0.99 × 2 and minority 0.09 × 2, 0.02 × 3."]}, "run_times": {"relaxation_and_ground_state": ["The learned potential PET-OMat, first guess at the structure, which DFT may not use (9 atoms): 11 s on 4 vCPUs (Intel Xeon).", "r²SCAN+U+rVV10 single point, 12 runs (spin-polarised): from 6 s (9 atoms, 36 k-points, light settings) to 55 s (18 atoms, 108 k-points) on 4 vCPUs, summing to 3.6 min.", "r²SCAN+U+rVV10 relaxation (9 atoms, 4×4×4 k-mesh, spin-polarised, 6 steps): 26 s on 4 vCPUs (Intel Xeon 6975P-C).", "r²SCAN+U+rVV10 single point with band energies, 5 runs (18 atoms, spin-polarised): from 16 s (18 k-points, bands at 13 k-points) to 82 s (108 k-points, bands at 30 k-points) on 4 vCPUs, summing to 4.8 min.", "r²SCAN+U+rVV10+SOC single point with band energies (18 atoms, 18 k-points, bands at 13 k-points): 39 s on 4 vCPUs (AMD EPYC 9R45).", "r²SCAN+U+rVV10+SOC single point with band energies (18 atoms, 18 k-points, with a search for the band edges over many further k-points): 4 s on one H100 GPU.", "Together these used 39 vCPU-minutes and 4 s of an H100."]}}